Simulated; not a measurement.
{"formula": "PrPm5N6", "space_group": "C2/m", "property": "orbital make-up of the electronic states", "method": {"name": "r²SCAN, with Löwdin's projections of the states", "program": "our DFT code", "known_error": "In our tests on 61 crystals, our DFT code and VASP agreed within 0.05 eV on a centre and 1 point on a share nine times in ten, but another choice of orbitals often changes a share by 10 to 60% of itself, and typically moves a centre by 0.1 eV, or by 0.3 for an early metal's d and 0.7 for a metal's p."}, "notes": ["Our DFT code projects the states on free atoms' orbitals, made orthogonal by Löwdin's method, and our own script averages over energy, so counts and shares are approximate.", "A shell's centre is the mean energy of the middle 80% of its filled states, over all its element's atoms, and its marks are the means around their 10% and 90% points. Its count includes its share of the bonds, so a formally empty shell has one too.", "What a shell has below the lowest energy that is counted, as in the 2s bands of N, O and F, is left out, so its count can be short.", "Energies are from the valence-band top, and states are counted down to −12 eV. A shell may have gaps between its marks, so its centre is a mean and needn't be a level. Weight in a distant band can pull a mark far out, and the centre too.", "The shares of the highest filled and the lowest empty state are means over any states that are degenerate with them. Those within 0.3 eV can differ, since a flatter band nearby can outweigh that state.", "The rest of the states lies in shells that aren't named, such as most elements' outer s, or in no orbital, as between the atoms. Most metals' empty p shells aren't projected on, so their neighbours' counts and shares take in part of that weight.", "The d shells of Pr and Pm are wide enough to take in part of the neighbours' states, so their weight in the filled states can be too high.", "The remaining notes are on the crystal's structure and ground state.", "Pr and Pm are calculated as trivalent, with their 4f electrons held in the core, so those moments and levels are left out. Their PAW files are pslibrary's, regenerated with an added f projector that was set by agreement with VASP."], "caution": "The crystal's structure or ground state is in some doubt; see the notes after the results.", "structure": {"cell": {"a": 6.272, "b": 10.865, "c": 6.271, "beta": 109.45}, "sites": [["Pr", "2a", 0, 0, 0], ["Pm", "2d", 0, 0.5, 0.5], ["Pm", "4g", 0, 0.3335, 0], ["Pm", "4h", 0, 0.1673, 0.5], ["N", "4i", 0.253, 0, 0.7487], ["N", "8j", 0.2477, 0.3317, 0.7482]], "relaxed_in": "r²SCAN", "starting_structure": "a calculated one from the Alexandria database"}, "values": {"filled_shells": {"Pr 5d": {"electrons_per_atom": 1.5, "centre_eV": -1.78, "lower_mark_eV": -3.0, "upper_mark_eV": -0.8}, "Pm 5d": {"electrons_per_atom": 1.5, "centre_eV": -1.76, "lower_mark_eV": -2.9, "upper_mark_eV": -0.8}, "N 2p": {"electrons_per_atom": 4.1, "centre_eV": -1.55, "lower_mark_eV": -2.6, "upper_mark_eV": -0.7}}, "shares_within_0.3_eV_of_the_valence_band_top_percent": {"N 2p": 89, "Pm 5d": 6, "Pr 5d": 1, "the rest": 4}, "shares_within_0.3_eV_of_the_conduction_band_bottom_percent": {"Pm 5d": 66, "N 2p": 18, "Pr 5d": 15, "the rest": 1}, "shares_of_the_highest_filled_state_percent": {"N 2p": 97, "the rest": 3}, "shares_of_the_lowest_empty_state_percent": {"Pm 5d": 82, "Pr 5d": 18}}, "ground_state": {"method": "r²SCAN", "program": "our DFT code", "energy_above_hull_meV_per_atom": 2, "magnetic_order_without_4f_moments": "none"}, "notes_on_the_results": {"notes": ["The remaining notes are on the crystal's structure and ground state.", "In r²SCAN, a gap as narrow as this crystal's is often half the real one, or less."]}, "run_times": {"this_property": ["Our DFT code, r²SCAN single point with density of states (12 atoms, 180 k-points, 1,210-point k-mesh for the density of states): 54 s on 16 vCPUs (Intel Xeon)."]}}